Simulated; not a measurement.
{"formula": "MnO", "space_group": "R-3m", "property": "relaxed structure and ground state", "method": {"name": "optB88-vdW", "program": "VASP 6.6.1", "in_general": "The crystal is relaxed with density functional theory in VASP, a plane-wave PAW code, using optB88-vdW, a nonlocal van der Waals functional, with spin. DFT starts from a learned potential's guess (PET-MAD or PET-OMat) where that lies near the starting structure, and from the starting structure too where the guess goes far. A few collinear magnetic orders are tried wherever a moment survives, and the relaxation keeps the starting symmetry unless such an order lowers it. All this is at 0 K, for perfectly ordered crystals, without zero-point energy, spin–orbit coupling or a Hubbard U. VASP gives the energies, forces and stresses, and our own optimiser moves the atoms and the cell, with the stress corrected for the finite cutoff.", "caveats": ["This functional's exchange is a GGA's, which makes a magnetic insulator's gap far too narrow, or closes it. In our test rev-vdW-DF2 gave NiCl₂ 1.0 eV, where HSE06 gave 4.2."]}, "notes": ["This functional's exchange is a GGA's, which makes a magnetic insulator's gap far too narrow, or closes it. In our test rev-vdW-DF2 gave NiCl₂ 1.0 eV, where HSE06 gave 4.2."], "structure": {"cell": {"a": 3.169, "c": 7.419}, "sites": [["Mn", "3a", 0, 0, 0], ["O", "3b", 0, 0, 0.5]], "relaxed_in": "optB88-vdW", "starting_structure": "a measured one from the Crystallography Open Database", "before_relaxation": {"space_group": "Fm-3m", "cell": {"a": 4.446}, "sites": [["Mn", "4a", 0, 0, 0], ["O", "4b", 0.5, 0.5, 0.5]]}}, "values": {"volume_Å3_per_atom": 10.76, "density_g_per_cm3": 5.48, "formation_energy_eV_per_atom": -1.501, "band_gap_eV": 1.06, "least_direct_gap_eV": 1.34, "magnetic_order": "antiferromagnetic", "net_spin_moment_μB_per_formula_unit": 0.0, "largest_atomic_spin_moment_μB": 4.03}, "measured": ["Measured at an unlisted temperature, in space group Fm-3m: a = 4.446 Å (Zhang, Physics and Chemistry of Minerals, 1999; COD 9006658). The relaxed volume is 2.1% smaller. The relaxed crystal is less symmetric than the measured one: its cell's shape differs by strains of up to 3.0%."], "notes_on_the_results": {"notes": ["Relaxed MnO: space group R-3m, 2 atoms in the primitive cell, 10.76 Å³ per atom, 5.48 g/cm³", "The crystal began in space group Fm-3m with 2 atoms in the primitive cell, and lost some of that symmetry.", "Neighbours: Mn has 6 O at 2.21 Å [MnO₆ octahedron]. O has 6 Mn at 2.21 Å. The shortest Mn–Mn distance is 3.08 Å.", "Formation energy: −1.501 eV per atom, from antiferromagnetic γ-Mn (space group I4/mmm, not its usual form) and O₂ molecules.", "Magnetism: antiferromagnetic, with no net moment. Spins are opposed in all of the Mn–Mn pairs at 3.08 Å and in none at 3.17 Å. The spins form alternating (001) layers, 2.5 Å apart. In the usual cubic axes of the undistorted crystal, they are (111) layers. The pairs that O bridges at over 140° are Mn–O–Mn at 4.42 Å (180°), all opposed. The moments within atomic spheres, whose radii are about 0.4 of each atom's shortest bond and so grow with it, are Mn ±4.03 μB.", "This is the lowest state found from six collinear starts. On the structure relaxed from parallel spins, rougher runs with fewer k-points give the states these energies in meV per Mn, by the share of Mn–Mn pairs that are opposed: this order (half at 3.12 Å and all at 4.41 Å), −145; 2/3 at 3.12 Å and 1/3 at 4.41 Å, −109; 2/3 at 3.12 Å and none at 4.41 Å, −71; 1/3 at 3.12 Å and 1/3 at 4.41 Å, −63; parallel, 0. With each relaxed and with the full k-points, this state lies 160 meV per Mn below parallel spins. The list leaves out further states, from −63 up. In the list, the states at −109, −71, −63 and 0 are metals.", "Band gap (optB88-vdW): 1.06 eV, indirect. The least direct gap is 1.34 eV. That is in the zone of the magnetic cell, which is twice as large as the crystal's primitive cell and folds its bands."]}, "run_times": {"this_calculation": ["VASP, optB88-vdW single point, 11 runs (spin-polarised): from 15 s (2 atoms, 6×6×6 k-mesh, light settings) to 58 s (8 atoms, 256 k-points, light settings) on 16 vCPUs, summing to 6.2 min.", "The learned potential PET-OMat, finite-difference Hessian to precondition DFT's relaxation, 3 runs: from 7 s (2 atoms) to 18 s (4 atoms) on 4 vCPUs (AMD EPYC), summing to 33 s.", "VASP, optB88-vdW relaxation, 3 runs (spin-polarised): from 64 s (2 atoms, 2,000 k-points, 5 steps) to 92 s (2 atoms, 17×17×17 k-mesh, 3 steps) on 16 vCPUs (AMD EPYC), summing to 3.9 min.", "VASP, optB88-vdW single point with band energies (4 atoms, 500 k-points, bands at 210 k-points, spin-polarised): 71 s on 16 vCPUs (AMD EPYC).", "Together these used 3.0 vCPU-hours."]}}